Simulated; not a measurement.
{"material": "amorphous Ba₂In₂O₅ on 4H-SiC", "family": "amorphous insulators on GaN and silicon carbide", "design": {"channel": "4H-SiC", "host": "In", "guest": "Ba", "share": 0.5, "nitrogen": 0}, "what": "one periodic stack of amorphous Ba₂In₂O₅ and 4H-SiC(0001), with two interfaces", "formula": "Ba22In22C120H24O67Si120", "method": "Quenched from the melt with the learned potential PET-MAD, and partly relaxed in r²SCAN with the channel's inner planes held. The barriers use this stack's line-up, HSE06 edges for the channel, and dielectric-dependent PBE0 edges for the vibrating glass. The channel is two mirrored halves, whose backs are capped with hydrogen and face each other across a gap.", "check_against_measurements": {"summary": "Barriers for holes were compared with 18 photoemission values from three groups, mostly of simple oxides on GaN. A change of insulator within one group's values was 0.63 eV off, against 1.03 eV for predicting no change, but among the metal oxides alone it was hardly better than predicting no change. Barriers for electrons failed the same check (1.6 eV off, no better than no change), and oxynitrides, the interface's own dipole and the other properties are unchecked.", "properties": {"barrier for holes": {"bar": "missed, with an error in a change of 0.63 eV, where 0.5 was allowed and predicting no change gives 1.03", "least_change_taken_as_resolved": "0.65 eV"}}, "failed": {"barrier for electrons": "an error in a change of 1.63 eV, against a bar of 0.50 and 1.60 for predicting no change"}}, "caveats": ["The hybrid's gaps of these glasses can miss those of real films by about 2 eV either way. Silica's is 9.9 eV against a measured 8.9 (Afanas'ev and Stesmans, 2000), and MgO's barriers on GaN are 2.3 eV for holes and 0.1 for electrons, against a measured 1.2 and 2.8 (Supardan and colleagues, 2019)."], "caution": "Some of these results are doubtful; see the notes after them.", "quench_ps": 13.8, "barriers_ev": {"electrons": -1.635, "holes": 2.291}, "r2scan_gap_at_one_k_point_ev": 1.176, "largest_force_left_ev_angstrom": 0.15, "structure_from_learned_potential": {"lattice_angstrom": [[9.228, 5.328, 0.0], [-9.228, 5.328, 0.0], [0.0, 0.0, 50.845]], "sites_fractional": [["Si", 0.9942, 0.5045, 0.539], ["Si", 0.1635, 0.8365, 0.5388], ["Si", 0.0004, 0.0063, 0.539], ["Si", 0.1675, 0.3366, 0.5401], ["Si", 0.3305, 0.6668, 0.5397], ["Si", 0.3333, 0.1719, 0.5402], ["Si", 0.5004, 0.5059, 0.5387], ["Si", 0.6687, 0.8405, 0.5391], ["Si", 0.497, 0.0009, 0.5391], ["Si", 0.6632, 0.3391, 0.5394], ["Si", 0.8333, 0.6717, 0.5378], ["Si", 0.831, 0.1727, 0.5394], ["C", 0.1648, 0.6695, 0.527], ["C", 0.3316, 0.003, 0.5271], ["C", 0.1678, 0.1715, 0.5268], ["C", 0.3322, 0.5031, 0.5268], ["C", 0.4975, 0.8345, 0.5272], ["C", 0.4978, 0.3371, 0.5267], ["C", 0.6671, 0.6723, 0.5262], ["C", 0.8339, 0.0069, 0.5266], ["C", 0.6629, 0.1698, 0.527], ["C", 0.8301, 0.503, 0.5262], ["C", 0.9998, 0.838, 0.5262], ["C", 1.0, 0.3384, 0.5275], ["Si", 0.1664, 0.667, 0.4897], ["Si", 0.333, 0.0007, 0.4898], ["Si", 0.1671, 0.1678, 0.4899], ["Si", 0.3329, 0.5004, 0.4897], ["Si", 0.4993, 0.8332, 0.4898], ["Si", 0.4993, 0.3336, 0.4897], ["Si", 0.6667, 0.6676, 0.4895], ["Si", 0.8336, 0.0013, 0.4897], ["Si", 0.6658, 0.167, 0.4898], ["Si", 0.8326, 0.5001, 0.4894], ["Si", 0.0001, 0.8343, 0.4894], ["Si", 0.0002, 0.3341, 0.49], ["C", 0.1667, 0.5, 0.4772], ["C", 0.3333, 0.8333, 0.4772], ["C", 0.1667, 1.0, 0.4772], ["C", 0.3333, 0.3333, 0.4772], ["C", 0.5, 0.6667, 0.4772], ["C", 0.5, 0.1667, 0.4772], ["C", 0.6667, 0.5, 0.4772], ["C", 0.8333, 0.8333, 0.4772], ["C", 0.6667, 1.0, 0.4772], ["C", 0.8333, 0.3333, 0.4772], ["C", 0.0, 0.6667, 0.4772], ["C", 0.0, 0.1667, 0.4772], ["Si", 0.1667, 0.5, 0.4399], ["Si", 0.3333, 0.8333, 0.4399], ["Si", 0.1667, 1.0, 0.4399], ["Si", 0.3333, 0.3333, 0.4399], ["Si", 0.5, 0.6667, 0.4399], ["Si", 0.5, 0.1667, 0.4399], ["Si", 0.6667, 0.5, 0.4399], ["Si", 0.8333, 0.8333, 0.4399], ["Si", 0.6667, 1.0, 0.4399], ["Si", 0.8333, 0.3333, 0.4399], ["Si", 0.0, 0.6667, 0.4399], ["Si", 0.0, 0.1667, 0.4399], ["C", 0.1667, 0.6667, 0.4275], ["C", 0.3333, 0.0, 0.4275], ["C", 0.1667, 0.1667, 0.4275], ["C", 0.3333, 0.5, 0.4275], ["C", 0.5, 0.8333, 0.4275], ["C", 0.5, 0.3333, 0.4275], ["C", 0.6667, 0.6667, 0.4275], ["C", 0.8333, 0.0, 0.4275], ["C", 0.6667, 0.1667, 0.4275], ["C", 0.8333, 0.5, 0.4275], ["C", 0.0, 0.8333, 0.4275], ["C", 0.0, 0.3333, 0.4275], ["Si", 0.1667, 0.6667, 0.3904], ["Si", 0.3333, 0.0, 0.3904], ["Si", 0.1667, 0.1667, 0.3904], ["Si", 0.3333, 0.5, 0.3904], ["Si", 0.5, 0.8333, 0.3904], ["Si", 0.5, 0.3333, 0.3904], ["Si", 0.6667, 0.6667, 0.3904], ["Si", 0.8333, 0.0, 0.3904], ["Si", 0.6667, 0.1667, 0.3904], ["Si", 0.8333, 0.5, 0.3904], ["Si", 0.0, 0.8333, 0.3904], ["Si", 0.0, 0.3333, 0.3904], ["C", 1.0, 0.5, 0.3781], ["C", 0.1667, 0.8333, 0.3781], ["C", 0.0, 0.0, 0.3781], ["C", 0.1667, 0.3333, 0.3781], ["C", 0.3333, 0.6667, 0.3781], ["C", 0.3333, 0.1667, 0.3781], ["C", 0.5, 0.5, 0.3781], ["C", 0.6667, 0.8333, 0.3781], ["C", 0.5, 1.0, 0.3781], ["C", 0.6667, 0.3333, 0.3781], ["C", 0.8333, 0.6667, 0.3781], ["C", 0.8333, 0.1667, 0.3781], ["Si", 1.0, 0.5, 0.3409], ["Si", 0.1667, 0.8333, 0.3409], ["Si", 0.0, 0.0, 0.3409], ["Si", 0.1667, 0.3333, 0.3409], ["Si", 0.3333, 0.6667, 0.3409], ["Si", 0.3333, 0.1667, 0.3409], ["Si", 0.5, 0.5, 0.3409], ["Si", 0.6667, 0.8333, 0.3409], ["Si", 0.5, 1.0, 0.3409], ["Si", 0.6667, 0.3333, 0.3409], ["Si", 0.8333, 0.6667, 0.3409], ["Si", 0.8333, 0.1667, 0.3409], ["C", 0.1667, 0.6667, 0.3285], ["C", 0.3333, 0.0, 0.3285], ["C", 0.1667, 0.1667, 0.3285], ["C", 0.3333, 0.5, 0.3285], ["C", 0.5, 0.8333, 0.3285], ["C", 0.5, 0.3333, 0.3285], ["C", 0.6667, 0.6667, 0.3285], ["C", 0.8333, 0.0, 0.3285], ["C", 0.6667, 0.1667, 0.3285], ["C", 0.8333, 0.5, 0.3285], ["C", 0.0, 0.8333, 0.3285], ["C", 0.0, 0.3333, 0.3285], ["H", 0.1667, 0.6667, 0.3074], ["H", 0.3333, 0.0, 0.3074], ["H", 0.1667, 0.1667, 0.3074], ["H", 0.3333, 0.5, 0.3074], ["H", 0.5, 0.8333, 0.3074], ["H", 0.5, 0.3333, 0.3074], ["H", 0.6667, 0.6667, 0.3074], ["H", 0.8333, 0.0, 0.3074], ["H", 0.6667, 0.1667, 0.3074], ["H", 0.8333, 0.5, 0.3074], ["H", 0.0, 0.8333, 0.3074], ["H", 0.0, 0.3333, 0.3074], ["Si", 0.0009, 0.4998, 0.0113], ["Si", 0.1677, 0.8325, 0.0001], ["Si", 0.9977, 0.9991, 0.9994], ["Si", 0.1664, 0.3352, 0.9976], ["Si", 0.3348, 0.6677, 0.9989], ["Si", 0.3277, 0.1642, 0.9991], ["Si", 0.5059, 0.5004, 0.9977], ["Si", 0.6646, 0.8379, 0.9987], ["Si", 0.5008, 0.0044, 0.9993], ["Si", 0.67, 0.3334, 0.9997], ["Si", 0.8403, 0.6683, 0.9993], ["Si", 0.8312, 0.1686, 0.9982], ["C", 0.1692, 0.6678, 0.0131], ["C", 0.3321, 0.0002, 0.0123], ["C", 0.1641, 0.1684, 0.0116], ["C", 0.3356, 0.5007, 0.0107], ["C", 0.4971, 0.8347, 0.012], ["C", 0.4998, 0.3316, 0.0112], ["C", 0.6704, 0.6691, 0.011], ["C", 0.8331, 0.0028, 0.0117], ["C", 0.6672, 0.1674, 0.0124], ["C", 0.8335, 0.5007, 0.0138], ["C", 0.0027, 0.8348, 0.0124], ["C", 0.0006, 0.3323, 0.0127], ["Si", 0.1689, 0.6686, 0.0507], ["Si", 0.3332, 0.0007, 0.0492], ["Si", 0.1666, 0.1673, 0.0489], ["Si", 0.3347, 0.5, 0.0484], ["Si", 0.4999, 0.8335, 0.049], ["Si", 0.4994, 0.3326, 0.0487], ["Si", 0.6672, 0.6675, 0.0485], ["Si", 0.8328, 0.0002, 0.0488], ["Si", 0.6661, 0.1659, 0.0492], ["Si", 0.8315, 0.5001, 0.0508], ["Si", 0.0004, 0.8344, 0.0493], ["Si", 0.0001, 0.331, 0.0503], ["C", 0.1667, 0.5, 0.0618], ["C", 0.3333, 0.8333, 0.0618], ["C", 0.1667, 1.0, 0.0618], ["C", 0.3333, 0.3333, 0.0618], ["C", 0.5, 0.6667, 0.0618], ["C", 0.5, 0.1667, 0.0618], ["C", 0.6667, 0.5, 0.0618], ["C", 0.8333, 0.8333, 0.0618], ["C", 0.6667, 1.0, 0.0618], ["C", 0.8333, 0.3333, 0.0618], ["C", 0.0, 0.6667, 0.0618], ["C", 0.0, 0.1667, 0.0618], ["Si", 0.1667, 0.5, 0.099], ["Si", 0.3333, 0.8333, 0.099], ["Si", 0.1667, 1.0, 0.099], ["Si", 0.3333, 0.3333, 0.099], ["Si", 0.5, 0.6667, 0.099], ["Si", 0.5, 0.1667, 0.099], ["Si", 0.6667, 0.5, 0.099], ["Si", 0.8333, 0.8333, 0.099], ["Si", 0.6667, 1.0, 0.099], ["Si", 0.8333, 0.3333, 0.099], ["Si", 0.0, 0.6667, 0.099], ["Si", 0.0, 0.1667, 0.099], ["C", 0.1667, 0.6667, 0.1114], ["C", 0.3333, 0.0, 0.1114], ["C", 0.1667, 0.1667, 0.1114], ["C", 0.3333, 0.5, 0.1114], ["C", 0.5, 0.8333, 0.1114], ["C", 0.5, 0.3333, 0.1114], ["C", 0.6667, 0.6667, 0.1114], ["C", 0.8333, 0.0, 0.1114], ["C", 0.6667, 0.1667, 0.1114], ["C", 0.8333, 0.5, 0.1114], ["C", 0.0, 0.8333, 0.1114], ["C", 0.0, 0.3333, 0.1114], ["Si", 0.1667, 0.6667, 0.1486], ["Si", 0.3333, 0.0, 0.1486], ["Si", 0.1667, 0.1667, 0.1486], ["Si", 0.3333, 0.5, 0.1486], ["Si", 0.5, 0.8333, 0.1486], ["Si", 0.5, 0.3333, 0.1486], ["Si", 0.6667, 0.6667, 0.1486], ["Si", 0.8333, 0.0, 0.1486], ["Si", 0.6667, 0.1667, 0.1486], ["Si", 0.8333, 0.5, 0.1486], ["Si", 0.0, 0.8333, 0.1486], ["Si", 0.0, 0.3333, 0.1486], ["C", 1.0, 0.5, 0.1608], ["C", 0.1667, 0.8333, 0.1608], ["C", 0.0, 0.0, 0.1608], ["C", 0.1667, 0.3333, 0.1608], ["C", 0.3333, 0.6667, 0.1608], ["C", 0.3333, 0.1667, 0.1608], ["C", 0.5, 0.5, 0.1608], ["C", 0.6667, 0.8333, 0.1608], ["C", 0.5, 1.0, 0.1608], ["C", 0.6667, 0.3333, 0.1608], ["C", 0.8333, 0.6667, 0.1608], ["C", 0.8333, 0.1667, 0.1608], ["Si", 1.0, 0.5, 0.1981], ["Si", 0.1667, 0.8333, 0.1981], ["Si", 0.0, 0.0, 0.1981], ["Si", 0.1667, 0.3333, 0.1981], ["Si", 0.3333, 0.6667, 0.1981], ["Si", 0.3333, 0.1667, 0.1981], ["Si", 0.5, 0.5, 0.1981], ["Si", 0.6667, 0.8333, 0.1981], ["Si", 0.5, 1.0, 0.1981], ["Si", 0.6667, 0.3333, 0.1981], ["Si", 0.8333, 0.6667, 0.1981], ["Si", 0.8333, 0.1667, 0.1981], ["C", 0.1667, 0.6667, 0.2105], ["C", 0.3333, 0.0, 0.2105], ["C", 0.1667, 0.1667, 0.2105], ["C", 0.3333, 0.5, 0.2105], ["C", 0.5, 0.8333, 0.2105], ["C", 0.5, 0.3333, 0.2105], ["C", 0.6667, 0.6667, 0.2105], ["C", 0.8333, 0.0, 0.2105], ["C", 0.6667, 0.1667, 0.2105], ["C", 0.8333, 0.5, 0.2105], ["C", 0.0, 0.8333, 0.2105], ["C", 0.0, 0.3333, 0.2105], ["H", 0.1667, 0.6667, 0.2315], ["H", 0.3333, 0.0, 0.2315], ["H", 0.1667, 0.1667, 0.2315], ["H", 0.3333, 0.5, 0.2315], ["H", 0.5, 0.8333, 0.2315], ["H", 0.5, 0.3333, 0.2315], ["H", 0.6667, 0.6667, 0.2315], ["H", 0.8333, 0.0, 0.2315], ["H", 0.6667, 0.1667, 0.2315], ["H", 0.8333, 0.5, 0.2315], ["H", 0.0, 0.8333, 0.2315], ["H", 0.0, 0.3333, 0.2315], ["In", 0.4575, 0.4079, 0.8721], ["Ba", 0.3452, 0.4225, 0.8065], ["O", 0.6589, 0.3459, 0.5714], ["O", 0.8373, 0.5572, 0.7276], ["O", 0.6549, 0.8487, 0.9675], ["O", 0.0724, 0.2561, 0.7564], ["O", 0.1158, 0.9126, 0.7403], ["O", 0.3182, 0.6589, 0.5725], ["In", 0.7431, 0.7401, 0.6506], ["In", 0.3166, 0.6891, 0.7484], ["O", 0.354, 0.2316, 0.7668], ["Ba", 0.0384, 0.0185, 0.7812], ["O", 0.8655, 0.5239, 0.841], ["In", 0.0557, 0.9666, 0.6529], ["O", 0.8819, 0.1252, 0.8792], ["O", 0.7834, 0.9058, 0.7558], ["Ba", 0.9549, 0.1333, 0.9308], ["O", 0.4688, 0.2352, 0.8573], ["O", 0.3848, 0.533, 0.8531], ["In", 0.8028, 0.6467, 0.8188], ["O", 0.5157, 0.4976, 0.9658], ["In", 0.2794, 0.3422, 0.7428], ["Ba", 0.7293, 0.2715, 0.8661], ["In", 0.004, 0.6989, 0.7514], ["O", 0.9936, 0.987, 0.9673], ["O", 0.4575, 0.9436, 0.6763], ["O", 0.5018, 0.0209, 0.9674], ["Ba", 0.9606, 0.4834, 0.9507], ["O", 0.1591, 0.8371, 0.5716], ["O", 0.6201, 0.7417, 0.6866], ["Ba", 0.5804, 0.7743, 0.8711], ["O", 0.8626, 0.6568, 0.9682], ["O", 0.173, 0.1525, 0.6304], ["O", 0.3095, 0.1513, 0.967], ["O", 0.7337, 0.2194, 0.7643], ["O", 0.7496, 0.0859, 0.7098], ["O", 0.6417, 0.1226, 0.6298], ["O", 0.4094, 0.401, 0.709], ["In", 0.1496, 0.9596, 0.9447], ["In", 0.6564, 0.9599, 0.6766], ["Ba", 0.1128, 0.3875, 0.8708], ["O", 0.8352, 0.6753, 0.57], ["O", 0.6287, 0.5643, 0.8938], ["In", 0.065, 0.3445, 0.6592], ["O", 0.4629, 0.7631, 0.9129], ["Ba", 0.9507, 0.3635, 0.7235], ["O", 0.8449, 0.9747, 0.6592], ["O", 0.3183, 0.6689, 0.9669], ["O", 0.4522, 0.9082, 0.7523], ["O", 0.6077, 0.4953, 0.8022], ["Ba", 0.6608, 0.6228, 0.7537], ["In", 0.3984, 0.8544, 0.9412], ["O", 0.823, 0.1822, 0.5713], ["In", 0.671, 0.6799, 0.5919], ["Ba", 0.8595, 0.0446, 0.6081], ["O", 0.3885, 0.5518, 0.7611], ["Ba", 0.9368, 0.9691, 0.7112], ["O", 0.596, 0.7358, 0.6246], ["In", 0.1672, 0.0202, 0.5955], ["O", 0.1751, 0.3422, 0.5722], ["O", 0.9467, 0.4566, 0.9021], ["Ba", 0.1713, 0.7309, 0.6691], ["O", 0.7495, 0.5793, 0.6229], ["O", 0.4932, 0.9959, 0.5719], ["Ba", 0.905, 0.6558, 0.8844], ["O", 0.9096, 0.7365, 0.7843], ["In", 0.6536, 0.1844, 0.5921], ["O", 0.6771, 0.849, 0.5708], ["In", 0.6792, 0.0187, 0.749], ["O", 0.983, 0.5123, 0.5713], ["O", 0.2324, 0.034, 0.6792], ["O", 0.8445, 0.194, 0.9671], ["In", 0.4514, 0.0877, 0.6494], ["O", 0.5057, 0.5155, 0.5705], ["Ba", 0.5126, 0.2454, 0.936], ["O", 0.1508, 0.3401, 0.966], ["O", 0.9987, 0.314, 0.6217], ["O", 0.9244, 0.7633, 0.6723], ["O", 0.8412, 0.8392, 0.8413], ["O", 0.3192, 0.9751, 0.9192], ["In", 0.2948, 0.2601, 0.6746], ["O", 0.2674, 0.2915, 0.8964], ["Ba", 0.7527, 0.4718, 0.678], ["In", 0.3217, 0.8242, 0.5948], ["O", 0.3359, 0.1741, 0.5724], ["O", 0.7521, 0.1456, 0.8263], ["O", 0.9847, 0.8567, 0.6169], ["O", 0.094, 0.2279, 0.6895], ["O", 0.9782, 0.4591, 0.6758], ["Ba", 0.3989, 0.3793, 0.612], ["O", 0.3025, 0.9627, 0.6209], ["O", 0.1397, 0.6494, 0.6167], ["O", 0.3014, 0.4566, 0.6572], ["O", 0.4894, 0.2933, 0.6578], ["O", 0.267, 0.6284, 0.7091], ["Ba", 0.2086, 0.0491, 0.8778], ["O", 0.6969, 0.3507, 0.9686], ["O", 0.0079, 0.9092, 0.9131], ["O", 0.1724, 0.815, 0.9682], ["O", 0.0055, 0.0119, 0.5706], ["Ba", 0.9534, 0.3446, 0.7939], ["In", 0.9515, 0.6538, 0.6016], ["Ba", 0.3716, 0.0627, 0.7253], ["O", 0.1085, 0.5893, 0.7634], ["Ba", 0.3484, 0.5012, 0.9337], ["O", 0.0785, 0.2185, 0.8255], ["In", 0.8779, 0.059, 0.8406], ["Ba", 0.7376, 0.7346, 0.9381], ["In", 0.4076, 0.5818, 0.6899], ["In", 0.1157, 0.4664, 0.5943], ["Ba", 0.5537, 0.2257, 0.7963]]}, "structure_after_r2scan": {"lattice_angstrom": [[9.228, 5.328, 0.0], [-9.228, 5.328, 0.0], [0.0, 0.0, 50.845]], "sites_fractional": [["Si", 0.995, 0.5003, 0.539], ["Si", 0.1626, 0.8333, 0.5384], ["Si", 0.9987, 0.0027, 0.5387], ["Si", 0.1671, 0.3329, 0.5395], ["Si", 0.3306, 0.6642, 0.5392], ["Si", 0.3323, 0.1681, 0.5396], ["Si", 0.4981, 0.5023, 0.5391], ["Si", 0.6672, 0.8398, 0.5387], ["Si", 0.4954, 0.9977, 0.5386], ["Si", 0.6625, 0.336, 0.5396], ["Si", 0.8319, 0.6686, 0.5381], ["Si", 0.8331, 0.1697, 0.539], ["C", 0.1643, 0.6667, 0.5271], ["C", 0.3306, 0.0002, 0.5269], ["C", 0.1667, 0.1674, 0.5266], ["C", 0.3319, 0.5004, 0.5267], ["C", 0.4966, 0.8325, 0.5268], ["C", 0.4975, 0.335, 0.527], ["C", 0.6655, 0.6698, 0.5267], ["C", 0.8334, 0.004, 0.5263], ["C", 0.6634, 0.1675, 0.5273], ["C", 0.8301, 0.5005, 0.5267], ["C", 0.9982, 0.8346, 0.5264], ["C", 0.0002, 0.3358, 0.5271], ["Si", 0.1663, 0.6665, 0.4896], ["Si", 0.3327, 0.0, 0.4896], ["Si", 0.1669, 0.167, 0.4896], ["Si", 0.3331, 0.5, 0.4896], ["Si", 0.4992, 0.8328, 0.4895], ["Si", 0.4993, 0.3335, 0.4897], ["Si", 0.6664, 0.6672, 0.4896], ["Si", 0.8336, 0.0009, 0.4894], ["Si", 0.6659, 0.1667, 0.4898], ["Si", 0.8326, 0.4997, 0.4895], ["Si", 0.9998, 0.8336, 0.4893], ["Si", 0.0003, 0.3337, 0.4898], ["C", 0.1667, 0.5, 0.4772], ["C", 0.3333, 0.8333, 0.4772], ["C", 0.1667, 1.0, 0.4772], ["C", 0.3333, 0.3333, 0.4772], ["C", 0.5, 0.6667, 0.4772], ["C", 0.5, 0.1667, 0.4772], ["C", 0.6667, 0.5, 0.4772], ["C", 0.8333, 0.8333, 0.4772], ["C", 0.6667, 1.0, 0.4772], ["C", 0.8333, 0.3333, 0.4772], ["C", 0.0, 0.6667, 0.4772], ["C", 0.0, 0.1667, 0.4772], ["Si", 0.1667, 0.5, 0.4399], ["Si", 0.3333, 0.8333, 0.4399], ["Si", 0.1667, 1.0, 0.4399], ["Si", 0.3333, 0.3333, 0.4399], ["Si", 0.5, 0.6667, 0.4399], ["Si", 0.5, 0.1667, 0.4399], ["Si", 0.6667, 0.5, 0.4399], ["Si", 0.8333, 0.8333, 0.4399], ["Si", 0.6667, 1.0, 0.4399], ["Si", 0.8333, 0.3333, 0.4399], ["Si", 0.0, 0.6667, 0.4399], ["Si", 0.0, 0.1667, 0.4399], ["C", 0.1667, 0.6667, 0.4275], ["C", 0.3333, 0.0, 0.4275], ["C", 0.1667, 0.1667, 0.4275], ["C", 0.3333, 0.5, 0.4275], ["C", 0.5, 0.8333, 0.4275], ["C", 0.5, 0.3333, 0.4275], ["C", 0.6667, 0.6667, 0.4275], ["C", 0.8333, 0.0, 0.4275], ["C", 0.6667, 0.1667, 0.4275], ["C", 0.8333, 0.5, 0.4275], ["C", 0.0, 0.8333, 0.4275], ["C", 0.0, 0.3333, 0.4275], ["Si", 0.1667, 0.6667, 0.3904], ["Si", 0.3333, 0.0, 0.3904], ["Si", 0.1667, 0.1667, 0.3904], ["Si", 0.3333, 0.5, 0.3904], ["Si", 0.5, 0.8333, 0.3904], ["Si", 0.5, 0.3333, 0.3904], ["Si", 0.6667, 0.6667, 0.3904], ["Si", 0.8333, 0.0, 0.3904], ["Si", 0.6667, 0.1667, 0.3904], ["Si", 0.8333, 0.5, 0.3904], ["Si", 0.0, 0.8333, 0.3904], ["Si", 0.0, 0.3333, 0.3904], ["C", 1.0, 0.5, 0.3781], ["C", 0.1667, 0.8333, 0.3781], ["C", 0.0, 0.0, 0.3781], ["C", 0.1667, 0.3333, 0.3781], ["C", 0.3333, 0.6667, 0.3781], ["C", 0.3333, 0.1667, 0.3781], ["C", 0.5, 0.5, 0.3781], ["C", 0.6667, 0.8333, 0.3781], ["C", 0.5, 1.0, 0.3781], ["C", 0.6667, 0.3333, 0.3781], ["C", 0.8333, 0.6667, 0.3781], ["C", 0.8333, 0.1667, 0.3781], ["Si", 1.0, 0.5, 0.3409], ["Si", 0.1667, 0.8333, 0.3409], ["Si", 0.0, 0.0, 0.3409], ["Si", 0.1667, 0.3333, 0.3409], ["Si", 0.3333, 0.6667, 0.3409], ["Si", 0.3333, 0.1667, 0.3409], ["Si", 0.5, 0.5, 0.3409], ["Si", 0.6667, 0.8333, 0.3409], ["Si", 0.5, 1.0, 0.3409], ["Si", 0.6667, 0.3333, 0.3409], ["Si", 0.8333, 0.6667, 0.3409], ["Si", 0.8333, 0.1667, 0.3409], ["C", 0.1667, 0.6667, 0.3285], ["C", 0.3333, 0.0, 0.3285], ["C", 0.1667, 0.1667, 0.3285], ["C", 0.3333, 0.5, 0.3285], ["C", 0.5, 0.8333, 0.3285], ["C", 0.5, 0.3333, 0.3285], ["C", 0.6667, 0.6667, 0.3285], ["C", 0.8333, 0.0, 0.3285], ["C", 0.6667, 0.1667, 0.3285], ["C", 0.8333, 0.5, 0.3285], ["C", 0.0, 0.8333, 0.3285], ["C", 0.0, 0.3333, 0.3285], ["H", 0.1667, 0.6667, 0.3074], ["H", 0.3333, 0.0, 0.3074], ["H", 0.1667, 0.1667, 0.3074], ["H", 0.3333, 0.5, 0.3074], ["H", 0.5, 0.8333, 0.3074], ["H", 0.5, 0.3333, 0.3074], ["H", 0.6667, 0.6667, 0.3074], ["H", 0.8333, 0.0, 0.3074], ["H", 0.6667, 0.1667, 0.3074], ["H", 0.8333, 0.5, 0.3074], ["H", 0.0, 0.8333, 0.3074], ["H", 0.0, 0.3333, 0.3074], ["Si", 0.0009, 0.4993, 0.0109], ["Si", 0.1689, 0.8304, 0.0003], ["Si", 0.9993, 0.9978, 0.9995], ["Si", 0.1641, 0.3323, 0.9985], ["Si", 0.3345, 0.6638, 0.9991], ["Si", 0.3276, 0.1618, 0.9989], ["Si", 0.5026, 0.497, 0.9982], ["Si", 0.668, 0.8372, 0.998], ["Si", 0.5011, 0.0017, 0.999], ["Si", 0.6686, 0.3319, 0.9998], ["Si", 0.8424, 0.6663, 0.9995], ["Si", 0.8306, 0.1677, 0.9993], ["C", 0.1699, 0.6659, 0.0132], ["C", 0.3334, 0.9988, 0.012], ["C", 0.1647, 0.1665, 0.0117], ["C", 0.3345, 0.4979, 0.0111], ["C", 0.4992, 0.8327, 0.0113], ["C", 0.4989, 0.3297, 0.0112], ["C", 0.6706, 0.6673, 0.0104], ["C", 0.8342, 0.0015, 0.0116], ["C", 0.6657, 0.1654, 0.0125], ["C", 0.8329, 0.4983, 0.0139], ["C", 0.0038, 0.8338, 0.0125], ["C", 0.9997, 0.3314, 0.0132], ["Si", 0.1687, 0.668, 0.0507], ["Si", 0.3334, 0.0005, 0.0491], ["Si", 0.1668, 0.1669, 0.0489], ["Si", 0.3343, 0.4995, 0.0487], ["Si", 0.5003, 0.8331, 0.0487], ["Si", 0.499, 0.3319, 0.0487], ["Si", 0.6674, 0.6674, 0.0483], ["Si", 0.8329, 0.9999, 0.0488], ["Si", 0.6655, 0.1655, 0.0493], ["Si", 0.8315, 0.4995, 0.0509], ["Si", 0.0007, 0.8342, 0.0493], ["Si", 0.9998, 0.3313, 0.0506], ["C", 0.1667, 0.5, 0.0618], ["C", 0.3333, 0.8333, 0.0618], ["C", 0.1667, 1.0, 0.0618], ["C", 0.3333, 0.3333, 0.0618], ["C", 0.5, 0.6667, 0.0618], ["C", 0.5, 0.1667, 0.0618], ["C", 0.6667, 0.5, 0.0618], ["C", 0.8333, 0.8333, 0.0618], ["C", 0.6667, 1.0, 0.0618], ["C", 0.8333, 0.3333, 0.0618], ["C", 0.0, 0.6667, 0.0618], ["C", 0.0, 0.1667, 0.0618], ["Si", 0.1667, 0.5, 0.099], ["Si", 0.3333, 0.8333, 0.099], ["Si", 0.1667, 1.0, 0.099], ["Si", 0.3333, 0.3333, 0.099], ["Si", 0.5, 0.6667, 0.099], ["Si", 0.5, 0.1667, 0.099], ["Si", 0.6667, 0.5, 0.099], ["Si", 0.8333, 0.8333, 0.099], ["Si", 0.6667, 1.0, 0.099], ["Si", 0.8333, 0.3333, 0.099], ["Si", 0.0, 0.6667, 0.099], ["Si", 0.0, 0.1667, 0.099], ["C", 0.1667, 0.6667, 0.1114], ["C", 0.3333, 0.0, 0.1114], ["C", 0.1667, 0.1667, 0.1114], ["C", 0.3333, 0.5, 0.1114], ["C", 0.5, 0.8333, 0.1114], ["C", 0.5, 0.3333, 0.1114], ["C", 0.6667, 0.6667, 0.1114], ["C", 0.8333, 0.0, 0.1114], ["C", 0.6667, 0.1667, 0.1114], ["C", 0.8333, 0.5, 0.1114], ["C", 0.0, 0.8333, 0.1114], ["C", 0.0, 0.3333, 0.1114], ["Si", 0.1667, 0.6667, 0.1486], ["Si", 0.3333, 0.0, 0.1486], ["Si", 0.1667, 0.1667, 0.1486], ["Si", 0.3333, 0.5, 0.1486], ["Si", 0.5, 0.8333, 0.1486], ["Si", 0.5, 0.3333, 0.1486], ["Si", 0.6667, 0.6667, 0.1486], ["Si", 0.8333, 0.0, 0.1486], ["Si", 0.6667, 0.1667, 0.1486], ["Si", 0.8333, 0.5, 0.1486], ["Si", 0.0, 0.8333, 0.1486], ["Si", 0.0, 0.3333, 0.1486], ["C", 1.0, 0.5, 0.1608], ["C", 0.1667, 0.8333, 0.1608], ["C", 0.0, 0.0, 0.1608], ["C", 0.1667, 0.3333, 0.1608], ["C", 0.3333, 0.6667, 0.1608], ["C", 0.3333, 0.1667, 0.1608], ["C", 0.5, 0.5, 0.1608], ["C", 0.6667, 0.8333, 0.1608], ["C", 0.5, 1.0, 0.1608], ["C", 0.6667, 0.3333, 0.1608], ["C", 0.8333, 0.6667, 0.1608], ["C", 0.8333, 0.1667, 0.1608], ["Si", 1.0, 0.5, 0.1981], ["Si", 0.1667, 0.8333, 0.1981], ["Si", 0.0, 0.0, 0.1981], ["Si", 0.1667, 0.3333, 0.1981], ["Si", 0.3333, 0.6667, 0.1981], ["Si", 0.3333, 0.1667, 0.1981], ["Si", 0.5, 0.5, 0.1981], ["Si", 0.6667, 0.8333, 0.1981], ["Si", 0.5, 1.0, 0.1981], ["Si", 0.6667, 0.3333, 0.1981], ["Si", 0.8333, 0.6667, 0.1981], ["Si", 0.8333, 0.1667, 0.1981], ["C", 0.1667, 0.6667, 0.2105], ["C", 0.3333, 0.0, 0.2105], ["C", 0.1667, 0.1667, 0.2105], ["C", 0.3333, 0.5, 0.2105], ["C", 0.5, 0.8333, 0.2105], ["C", 0.5, 0.3333, 0.2105], ["C", 0.6667, 0.6667, 0.2105], ["C", 0.8333, 0.0, 0.2105], ["C", 0.6667, 0.1667, 0.2105], ["C", 0.8333, 0.5, 0.2105], ["C", 0.0, 0.8333, 0.2105], ["C", 0.0, 0.3333, 0.2105], ["H", 0.1667, 0.6667, 0.2315], ["H", 0.3333, 0.0, 0.2315], ["H", 0.1667, 0.1667, 0.2315], ["H", 0.3333, 0.5, 0.2315], ["H", 0.5, 0.8333, 0.2315], ["H", 0.5, 0.3333, 0.2315], ["H", 0.6667, 0.6667, 0.2315], ["H", 0.8333, 0.0, 0.2315], ["H", 0.6667, 0.1667, 0.2315], ["H", 0.8333, 0.5, 0.2315], ["H", 0.0, 0.8333, 0.2315], ["H", 0.0, 0.3333, 0.2315], ["In", 0.4556, 0.369, 0.8739], ["Ba", 0.3687, 0.3626, 0.8096], ["O", 0.6552, 0.3383, 0.572], ["O", 0.8597, 0.5071, 0.7263], ["O", 0.6704, 0.8517, 0.9662], ["O", 0.0933, 0.2011, 0.7562], ["O", 0.1379, 0.857, 0.7394], ["O", 0.3217, 0.6559, 0.5721], ["In", 0.7948, 0.7272, 0.648], ["In", 0.3438, 0.6394, 0.7508], ["O", 0.3726, 0.1711, 0.7655], ["Ba", 0.0598, 0.964, 0.781], ["O", 0.8759, 0.4885, 0.8438], ["In", 0.1119, 0.9417, 0.6506], ["O", 0.8656, 0.0702, 0.8777], ["O", 0.809, 0.8529, 0.7556], ["Ba", 0.8837, 0.0703, 0.9332], ["O", 0.4654, 0.2045, 0.8548], ["O", 0.3836, 0.4917, 0.8535], ["In", 0.816, 0.6008, 0.8186], ["O", 0.505, 0.4904, 0.9661], ["In", 0.3027, 0.2924, 0.7439], ["Ba", 0.7258, 0.2307, 0.8654], ["In", 0.0238, 0.6442, 0.7508], ["O", 0.9959, 0.9853, 0.9673], ["O", 0.4865, 0.9002, 0.6738], ["O", 0.5046, 0.0137, 0.9668], ["Ba", 0.9597, 0.4607, 0.9519], ["O", 0.1574, 0.8322, 0.5715], ["O", 0.6638, 0.7028, 0.6858], ["Ba", 0.5823, 0.7346, 0.8726], ["O", 0.8697, 0.6535, 0.9686], ["O", 0.1903, 0.1414, 0.6318], ["O", 0.3085, 0.1459, 0.9666], ["O", 0.7605, 0.1704, 0.7638], ["O", 0.7648, 0.0317, 0.7109], ["O", 0.655, 0.1075, 0.6273], ["O", 0.4427, 0.3703, 0.7115], ["In", 0.1418, 0.9468, 0.9451], ["In", 0.6823, 0.9124, 0.6767], ["Ba", 0.102, 0.3329, 0.8721], ["O", 0.8305, 0.6692, 0.5706], ["O", 0.6296, 0.5219, 0.8952], ["In", 0.1034, 0.2988, 0.6583], ["O", 0.4658, 0.7509, 0.9131], ["Ba", 0.9707, 0.3083, 0.7227], ["O", 0.8785, 0.9541, 0.6601], ["O", 0.3183, 0.6577, 0.9669], ["O", 0.4789, 0.8585, 0.756], ["O", 0.63, 0.4427, 0.8006], ["Ba", 0.6806, 0.5681, 0.7531], ["In", 0.3937, 0.8397, 0.9417], ["O", 0.8316, 0.1765, 0.5711], ["In", 0.6662, 0.6838, 0.5901], ["Ba", 0.8651, 0.0387, 0.6098], ["O", 0.405, 0.4951, 0.7642], ["Ba", 0.965, 0.9229, 0.7099], ["O", 0.6369, 0.7396, 0.6265], ["In", 0.1634, 0.0153, 0.5939], ["O", 0.1741, 0.3314, 0.5714], ["O", 0.939, 0.4012, 0.9028], ["Ba", 0.2033, 0.6826, 0.6694], ["O", 0.7693, 0.5469, 0.625], ["O", 0.4893, 0.991, 0.5715], ["Ba", 0.9052, 0.6138, 0.887], ["O", 0.9354, 0.6823, 0.7847], ["In", 0.6608, 0.1737, 0.5902], ["O", 0.6724, 0.8522, 0.5706], ["In", 0.7046, 0.9664, 0.7501], ["O", 0.9868, 0.5021, 0.5717], ["O", 0.2795, 0.0091, 0.6791], ["O", 0.8395, 0.1935, 0.9681], ["In", 0.4738, 0.0537, 0.6505], ["O", 0.5017, 0.5086, 0.5714], ["Ba", 0.51, 0.2267, 0.9361], ["O", 0.1419, 0.3357, 0.967], ["O", 0.0258, 0.3078, 0.6227], ["O", 0.9765, 0.743, 0.6702], ["O", 0.8307, 0.7887, 0.8392], ["O", 0.3125, 0.9564, 0.9193], ["In", 0.3355, 0.2343, 0.6767], ["O", 0.2684, 0.2569, 0.8975], ["Ba", 0.7952, 0.4409, 0.6735], ["In", 0.3197, 0.8191, 0.5941], ["O", 0.3362, 0.1662, 0.572], ["O", 0.7613, 0.1084, 0.8249], ["O", 0.9881, 0.8417, 0.6164], ["O", 0.1321, 0.1923, 0.6911], ["O", 0.0172, 0.4141, 0.6768], ["Ba", 0.4516, 0.3516, 0.6119], ["O", 0.3054, 0.9548, 0.6223], ["O", 0.1481, 0.6416, 0.6163], ["O", 0.3409, 0.427, 0.6585], ["O", 0.525, 0.2647, 0.6591], ["O", 0.3186, 0.6088, 0.7103], ["Ba", 0.1973, 0.0122, 0.8788], ["O", 0.693, 0.3499, 0.9684], ["O", 0.9968, 0.8689, 0.9133], ["O", 0.1766, 0.8108, 0.9684], ["O", 0.9994, 0.0039, 0.5706], ["Ba", 0.9805, 0.2946, 0.793], ["In", 0.9551, 0.6393, 0.5998], ["Ba", 0.3953, 0.0049, 0.7263], ["O", 0.1303, 0.5366, 0.7628], ["Ba", 0.3266, 0.4715, 0.9345], ["O", 0.0834, 0.1562, 0.8256], ["In", 0.8754, 0.0087, 0.8394], ["Ba", 0.7187, 0.692, 0.9394], ["In", 0.4497, 0.5513, 0.691], ["In", 0.1286, 0.4599, 0.5942], ["Ba", 0.5781, 0.1733, 0.7951]]}, "definitions": "The barrier for holes is the channel's valence edge less the insulator's, and that for electrons is the insulator's conduction edge less the channel's. By our own rule, the glass's valence edge passes over one filled level for every 20 anions, which in oxides usually puts it 0.2 to 0.7 eV under the highest, and with nitrogen can put it further. Its conduction edge passes over up to as many empty levels that are spread over fewer than ten atoms.", "notes_on_the_results": {"known_limit": "Against 12 measured cases on GaN and SiC, ten of this method's conduction edges were within about 0.8 eV, as often high as low. MgO's was about 3 eV too low, and that of an oxide of Al and Ti 1.5 eV too high. So a change in the barrier for electrons between insulators was no better than predicting none. "}, "run_times": ["r²SCAN and HSE06 on the channel's crystal (8 atoms): 8 s on 16 vCPUs (Intel Xeon).", "melt, quench and vibrations of the glass with PET-MAD, 6 runs (99 atoms): 1,519 to 2,910 s each on 4 vCPUs (AMD EPYC).", "r²SCAN relaxation of the glass in the DFT code, 6 runs (99 atoms): 321 to 1,071 s each on 16 vCPUs (AMD EPYC, Intel Xeon).", "levels of the glass in the DFT code, once with HSE06 and twice with dielectric-dependent PBE0, 6 runs (99 atoms): 305 to 490 s each on 16 vCPUs (AMD EPYC).", "melt and quench of the insulator on the channel with PET-MAD, 10 runs (279 atoms): 739 to 1,458 s each on 16 vCPUs (AMD EPYC, Intel Xeon).", "r²SCAN relaxation of the stack in the DFT code, 10 runs (375 atoms): 306 to 617 s each on 16 vCPUs (AMD EPYC, Intel Xeon)."]}